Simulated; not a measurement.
{"formula": "Ba8P5I", "space_group": "I-4", "property": "relaxed structure and formation energy", "method": {"name": "r²SCAN+rVV10", "program": "dft"}, "notes": ["A learned potential took the relaxation's first steps, and DFT finished it. No distortion of lower symmetry was looked for, except any that an order of spins or orbitals brings, so the crystal may be unstable against one.", "The values with spin–orbit coupling rest on a further run, with no atom moved. All the others leave it out.", "The hull is built from a list of measured and predicted phases of these elements, in the same method. Most of those were relaxed by a learned potential and then loosely by DFT, which in a few left the potential's cell as it was.", "A label such as Ba1 counts that element's sites, in the structure's order.", "The formation energy is relative to bcc Ba, black P (measured enthalpies usually start from red P or else from white P, which lies higher) and solid I₂.", "Our list of phases has no other structure of this formula, so none was compared.", "The gap in r²SCAN+rVV10 is typically 20 to 30% too narrow, by our tests."], "structure": {"cell": {"a": 9.888, "c": 9.789}, "sites": [["Ba", "8g", 0.0642, 0.3072, 0.9324], ["Ba", "8g", 0.082, 0.1621, 0.3118], ["P", "2a", 0, 0, 0], ["P", "8g", 0.1338, 0.2441, 0.6238], ["I", "2c", 0, 0.5, 0.25]], "relaxed_in": "r²SCAN+rVV10", "before_relaxation": {"source": "a guess, made by putting other elements into another crystal's structure, and relaxing or resizing it with learned potentials", "space_group": "I-4", "cell": {"a": 9.911, "c": 9.845}, "sites": [["Ba", "8g", 0.0646, 0.306, 0.9307], ["Ba", "8g", 0.0785, 0.1641, 0.3135], ["P", "2a", 0, 0, 0], ["P", "8g", 0.1322, 0.2443, 0.6227], ["I", "2c", 0, 0.5, 0.25]]}}, "values": {"formation_energy_eV_per_atom": -1.408, "energy_above_hull_meV_per_atom": 0, "cohesive_energy_eV_per_atom": 4.05, "band_gap_eV": 1.39, "gap_is_direct": true, "least_direct_gap_eV": 1.39, "density_g_per_cm3": 4.79, "volume_Å3_per_atom": 34.18, "magnetic_order": "none", "formation_energy_with_spin_orbit_eV_per_atom": -1.406, "band_gap_with_spin_orbit_eV": 1.38, "least_direct_gap_with_spin_orbit_eV": 1.38, "dimensions_of_bonding": 3, "is_polar": false, "nearest_neighbours_Å": {"Ba–P": 3.16, "Ba–I": 3.49}, "neighbours": {"Ba1": "5 P at 3.16 to 3.78 Å, 1 I at 3.70 Å and 1 Ba at 3.70 Å", "Ba2": "5 P at 3.20 to 3.54 Å and 1 I at 3.49 Å [BaP₅I octahedron, uneven bonds, angles 81 to 111°]", "P1": "8 Ba (4 at 3.17 and 4 at 3.54 Å)", "P2": "8 Ba at 3.16 to 3.78 Å", "I": "8 Ba (4 at 3.49 and 4 at 3.70 Å)"}, "shortest_distances_of_other_pairs_Å": {"Ba–Ba": 3.59}, "lowest_mixture_of_other_formulas": [{"formula": "Ba3P2", "space_group": "I-42d", "share_of_atoms": 0.714, "formation_energy_eV_per_atom": -1.259, "structure_is_from": "the Materials Project"}, {"formula": "Ba2PI", "space_group": "R-3m", "share_of_atoms": 0.286, "formation_energy_eV_per_atom": -1.711, "structure_is_by_analogy": true}], "energy_above_that_mixture_meV_per_atom": -20}, "measured": ["Measured on Ba1.6PI0.2 (alloy, anti-Th3P4 type, I-43d): density 4.7 g/cm³."], "notes_on_the_results": {"notes": ["Through its 5 P and 1 I, each Ba shares faces with 5 Ba, edges with 6 Ba, and corners with 15 Ba (Ba–P/I–Ba 126 to 165°).", "The relaxed crystal is itself among the listed phases, one built by analogy with a form of Ba₈P₅Br.", "No moments survive from a start with parallel spins.", "The band gap is direct, at Γ."], "on_the_method": {"known_error": "On compounds with a large volume per atom in our tests, it missed measured formation enthalpies by 0.06 eV per atom and volumes by 1.7% on average. Its competing phases and elements may have used any of our builds. Put on one zero, their energies agreed within 0.13 meV per atom in nine of ten, but about one magnetic run in fifty ended in another state."}}, "run_times": {"relaxation_and_ground_state": ["The learned potential PET-MAD, first guess at the structure, which DFT may not use (14 atoms): 9 s on 4 vCPUs (AMD EPYC).", "r²SCAN+rVV10 single point, 2 runs (14 atoms): 7 s (16 k-points) and 23 s (3×3×3 k-mesh, spin-polarised) on 4 vCPUs (Intel Xeon).", "r²SCAN+rVV10 single point (14 atoms, 96 k-points): 5 s on 16 vCPUs (AMD EPYC).", "r²SCAN+rVV10 relaxation (14 atoms, 3×3×3 k-mesh, 5 steps): 11 s on 16 vCPUs (Intel Xeon).", "r²SCAN+rVV10 single point with band energies (14 atoms, 3×3×3 k-mesh, bands at 34 k-points): 14 s on 16 vCPUs (Intel Xeon).", "r²SCAN+rVV10 single point with band energies (14 atoms, 3×3×3 k-mesh, bands at 3 k-points): 9 s on 4 vCPUs (Intel Xeon).", "r²SCAN+rVV10+SOC single point with band energies (14 atoms, 16 k-points, bands at 8 k-points): 28 s on 16 vCPUs (Intel Xeon).", "Together these used 19 vCPU-minutes."]}}